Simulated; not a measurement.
{"film": "amorphous Ga–Zn oxide (Ga:Zn = 5:1)", "defect": "an oxygen vacancy", "method": "Plane-wave PAW DFT in VASP 6.6.1, with the potentials In_d, Ga_d_GW, Zn, O and H, at 450 eV, in a periodic amorphous cell of about 72 metal atoms, made self-consistent at the one k-point (¼, ¼, ¼). Each run begins with a rough one in PBEsol, which in a charged cell gives a BRMIX warning, as it starts from neutral atoms. Every run is a single point at a structure that r²SCAN relaxed in our DFT code, in a cell that a learned potential had quenched. A defect's structure is a minimum from a search about one site. It needn't be the lowest there, nor its charge the stable one. The cell has one defect for about 100 O, and a uniform background cancels any charge. Its O are matched to the perfect film's by the least movement, which also names any vacant site, and a distance from the defect is from the nearest of that site and its H. r²SCAN and LAK are meta-GGAs, and HSE06 is a screened hybrid. A hyperfine coupling, as ESR or ENDOR sees it, is between the cell's one unpaired electron and a nucleus, with the atoms at rest, scalar relativity and no spin–orbit coupling. It has an isotropic (Fermi contact) part and a dipolar one, and its principal values include both. The core's polarisation is included for O, and left out for the metals. The nuclear g-factors are 5.586 for ¹H, −0.758 for ¹⁷O, 1.231 for ¹¹⁵In, 1.344 for ⁶⁹Ga and 0.350 for ⁶⁷Zn, from PySCF's table. An atom's spin is that within its own sphere, so the atoms' spins add up to less than one, and H's small sphere holds only about 37% of a neutral H atom's. The spread is the share of the atoms over which the spin lies, by the participation ratio of their spins' sizes. The pattern's standard deviation is that in field of all the ESR lines together, resolved splittings included, from the couplings of all the cell's In, Ga and H, taken as those isotopes, over all directions, at a g of 2 and in a much greater field. It isn't one line's width, and where one nucleus gives most of it, ESR may see separate lines. In, Ga and Zn count as bonded to O within 2.65, 2.35 and 2.5 Å, and to H within 2.45, 2.2 and 2.25, and H to O within 1.3.", "film's_making": "The film is modelled by 8 cubic, periodic and stoichiometric cells of 174 atoms, with no surface and no hydrogen of their own. A learned potential cooled each from a melt, at 10 K/ps from 1,900 to 700 K, at no pressure. r²SCAN relaxed the cells to zero pressure, though a cube keeps a shear stress of about 1 GPa, and aged them: it put a vacancy (neutral, and +2) or a proton at each O, or a hydride beside each metal atom, relaxed, undid that and relaxed again, and kept any form that was over 0.04 eV lower with no O–O or metal–metal bond. A wider search can still find lower ones. A sputtered or ALD film isn't made so, and its structure may differ.", "known_errors": "Such a form is almost never the stable one, and many sites have none. Of about 2,100, 99% lay over the mean of the two neighbouring charges in HSE06, and a neutral H atom by 1.7 to 3.2 eV. In eight small radicals in r²SCAN, each element's largest principal values were on average within 3% of those of PySCF with all electrons. In another, whose spin lies in a p orbital of O, r²SCAN's isotropic part there was 50% too large, and HSE06's 4%. At a Zn with spin in its d shell, the core's term that is left out can exceed the isotropic coupling. In six defects' cells in r²SCAN, four k-points moved the largest isotropic coupling by at most 3%, though in three the gap closed, so a larger cell, which wasn't tried, might not hold the electron so. LAK's and HSE06's values are at r²SCAN's structure, and would differ at their own. No second code has repeated a film.", "lab_check": "Against the largest principal values at ten nuclei, of interstitial Zn in ZnSe, H in CaF₂, muonium in MgO and the radicals ZnH, GaO and InO, HSE06's median miss was 5%, with eight within 30%, which passes our bars of 15% and three quarters. r²SCAN's was 5%, and LAK's 6%. But the only Ga and In among them, in GaO and InO, were 46 and 68% too small in HSE06, 30 and 44% in r²SCAN, and 10 and 12% in LAK. We found no measured coupling of a vacancy, or in a film.", "series": "Hyperfine couplings: oxygen vacancies in amorphous Ga–Zn oxide (Ga:Zn = 5:1)", "cell": {"name": "cell 1, site 154", "atoms_with_no_defect": "Ga60 Zn12 O102", "side_Å": 12.77, "film's_density_g/cm³": 5.2}, "charge": "+1", "metals_about_the_vacant_site_in_the_perfect_film": "Ga3", "atoms_within_4_Å_of_the_defect_or_described_below,_by_their_numbers_in_this_cell,_xyz_in_Å": "the vacant site: 0.00 0.00 0.00; Ga 50: -0.31 -0.56 1.75; Ga 53: 0.59 -1.59 -1.30; O 105: -1.22 -1.24 -1.78; O 137: -2.65 0.28 0.23; O 74: 0.26 0.97 2.71; Ga 31: -2.49 -1.42 -0.47; O 130: 2.18 -0.85 -1.82; Ga 19: -2.21 1.93 -0.53; O 125: -1.74 -2.30 0.96; O 117: -1.32 2.69 0.85; O 169: 0.59 -3.09 -0.19; O 123: 0.61 -2.02 2.47; Zn 70: 0.20 2.84 1.99; O 96: -1.50 2.12 -2.31; O 72: -1.91 -0.54 2.87; O 75: 2.78 0.23 2.50; O 163: 3.10 -2.13 0.57; Ga 1: 1.76 -3.09 1.49; O 109: 1.19 1.93 -3.12; O 152: 2.98 2.46 -0.01; Ga 14: -1.77 -1.40 -3.57; Zn 61: 0.59 -2.63 4.36", "about_this_form": ["The perfect film here is a lower form of the cell, to which the search for this defect led."], "electrons": "one more than O²⁻, OH⁻, H⁻ and H₂ need", "energy_over_the_mean_of_the_two_neighbouring_charges'_forms_in_HSE06_in_dft,_which_is_positive_if_this_form_is_never_the_stable_one_eV": 0.4, "spin's_spread": {"r²SCAN": 0.029, "LAK": 0.03, "HSE06": 0.026}, "atom_with_the_most_spin_in_its_sphere": {"r²SCAN": "Ga 50", "LAK": "Ga 50", "HSE06": "Ga 50"}, "nuclei,_which_are_any_H_and_the_atoms_with_the_most_spin_or_contact_density": [{"nucleus": "⁶⁹Ga of atom 50", "neighbours": "O at 1.86, 1.89 and 1.95 Å; nearest metal Ga at 3.07 Å", "from_the_defect_Å": 1.87, "in_the_perfect_film": "O at 1.85, 1.85, 1.87 and 1.93 Å; nearest metal Ga at 2.97 Å", "moved_from_there_Å": 0.18, "spin_in_s,_p_and_d": {"r²SCAN": "0.135 0.111 0.004", "LAK": "0.136 0.107 0.003", "HSE06": "0.141 0.113 0.006"}, "isotropic_coupling_MHz": {"r²SCAN": 2643, "LAK": 2685, "HSE06": 2719}, "principal_values_MHz": {"r²SCAN": [2574, 2575, 2779], "LAK": [2612, 2614, 2827], "HSE06": [2648, 2649, 2860]}}, {"nucleus": "¹⁷O of atom 74", "neighbours_(and_how_many_O_each_metal_has)": "Ga at 1.88 Å (5 O), Ga at 1.89 Å (3 O), Zn at 2.01 Å (4 O)", "from_the_defect_Å": 2.89, "in_the_perfect_film": "Ga at 1.85 Å (4 O), Ga at 1.87 Å (5 O), Zn at 2.11 Å (5 O)", "moved_from_there_Å": 0.14, "spin_in_s,_p_and_d": {"r²SCAN": "0.005 0.055 0.000", "LAK": "0.006 0.060 0.000", "HSE06": "0.006 0.053 0.000"}, "isotropic_coupling_MHz": {"r²SCAN": -47.9, "LAK": -49.8, "HSE06": -46.5}, "principal_values_MHz": {"r²SCAN": [-36.6, -36.8, -70.1], "LAK": [-38.5, -38.7, -72.2], "HSE06": [-35.5, -35.8, -68.2]}}, {"nucleus": "¹⁷O of atom 123", "neighbours_(and_how_many_O_each_metal_has)": "Ga at 1.86 Å (5 O), Ga at 1.86 Å (3 O), Zn at 1.99 Å (5 O)", "from_the_defect_Å": 3.25, "in_the_perfect_film": "Ga at 1.85 Å (4 O), Ga at 1.86 Å (5 O), Zn at 2.01 Å (5 O)", "moved_from_there_Å": 0.09, "spin_in_s,_p_and_d": {"r²SCAN": "0.004 0.040 0.000", "LAK": "0.004 0.041 0.000", "HSE06": "0.004 0.039 0.000"}, "isotropic_coupling_MHz": {"r²SCAN": -35.5, "LAK": -36.0, "HSE06": -36.8}, "principal_values_MHz": {"r²SCAN": [-27.1, -27.4, -52.1], "LAK": [-27.8, -28.1, -52.3], "HSE06": [-28.4, -28.8, -53.2]}}, {"nucleus": "⁶⁹Ga of atom 53", "neighbours": "O at 1.83, 1.87, 1.90 and 1.99 Å; nearest metal Ga at 2.92 Å", "from_the_defect_Å": 2.13, "in_the_perfect_film": "O at 1.85, 1.91, 1.93, 1.94 and 2.16 Å; nearest metal Ga at 3.00 Å", "moved_from_there_Å": 0.21, "spin_in_s,_p_and_d": {"r²SCAN": "0.015 0.021 0.008", "LAK": "0.013 0.017 0.009", "HSE06": "0.013 0.021 0.009"}, "isotropic_coupling_MHz": {"r²SCAN": 289, "LAK": 254, "HSE06": 248}, "principal_values_MHz": {"r²SCAN": [270, 272, 325], "LAK": [234, 236, 292], "HSE06": [229, 231, 283]}}, {"nucleus": "⁶⁷Zn of atom 61", "neighbours": "O at 1.93, 1.99, 2.00, 2.18 and 2.33 Å; nearest metal Ga at 2.97 Å", "from_the_defect_Å": 5.13, "in_the_perfect_film": "O at 1.93, 2.00, 2.01, 2.19 and 2.35 Å; nearest metal Ga at 2.98 Å", "moved_from_there_Å": 0.06, "spin_in_s,_p_and_d": {"r²SCAN": "0.003 0.002 0.002", "LAK": "0.003 0.002 0.002", "HSE06": "0.003 0.002 0.001"}, "isotropic_coupling_MHz": {"r²SCAN": 13.4, "LAK": 12.2, "HSE06": 11.9}, "principal_values_MHz": {"r²SCAN": [12.6, 12.8, 14.7], "LAK": [11.5, 11.6, 13.6], "HSE06": [11.3, 11.4, 13.1]}}, {"nucleus": "⁶⁹Ga of atom 14", "neighbours": "O at 1.83, 1.83, 1.86 and 1.88 Å; nearest metal Ga at 3.14 Å", "from_the_defect_Å": 4.22, "in_the_perfect_film": "O at 1.83, 1.83, 1.84 and 1.86 Å; nearest metal Ga at 3.14 Å", "moved_from_there_Å": 0.07, "spin_in_s,_p_and_d": {"r²SCAN": "0.003 0.003 0.000", "LAK": "0.002 0.003 0.001", "HSE06": "0.002 0.003 0.000"}, "isotropic_coupling_MHz": {"r²SCAN": 52.0, "LAK": 47.0, "HSE06": 43.6}, "principal_values_MHz": {"r²SCAN": [49.9, 50.1, 56.0], "LAK": [44.8, 45.0, 51.2], "HSE06": [41.7, 41.8, 47.4]}}], "ESR_pattern's_standard_deviation_mT": {"whole": {"r²SCAN": 106.3, "LAK": 107.8, "HSE06": 109.2}, "without_the_nucleus_that_adds_most": {"r²SCAN": 11.9, "LAK": 10.5, "HSE06": 10.2}}, "run_times": ["r²SCAN single point with spin, and hyperfine couplings, in VASP (173 atoms): 1,906 s on 16 vCPUs (AMD EPYC).", "LAK single point with spin, and hyperfine couplings, in VASP (173 atoms): 1,931 s on 16 vCPUs (Intel Xeon).", "HSE06 single point with spin, and hyperfine couplings, in VASP (173 atoms): 3,288 s on 32 vCPUs (Intel Xeon)."]}